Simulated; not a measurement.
{"formula": "Ca2Mo3O8", "space_group": "P6_3mc", "property": "orbital make-up of the electronic states", "method": {"name": "r²SCAN+U (U = 2.7 eV on Mo), with Löwdin's projections of the states", "program": "our DFT code", "known_error": "In our tests on eleven compounds of Cr to Ni, VASP's U, which acts on other orbitals than our DFT code's, gave the d states 1 to 9 points more of the valence edge, in one made the lowest empty state another band's, and moved the d states' centre up by up to 0.4 eV and the anion's p down by up to 0.6 in the five where those were compared, while another choice of orbitals often changes a share by 10 to 60% of itself."}, "notes": ["Our DFT code projects the states on free atoms' orbitals, made orthogonal by Löwdin's method, and our own script averages over energy, so counts and shares are approximate.", "A shell's centre is the mean energy of the middle 80% of its filled states, over all its element's atoms, and its marks are the means around their 10% and 90% points. Its count includes its share of the bonds, so a formally empty shell has one too.", "What a shell has below the lowest energy that is counted, as in the 2s bands of N, O and F, is left out, so its count can be short.", "Energies are from the valence-band top, and states are counted down to −12 eV. A shell may have gaps between its marks, so its centre is a mean and needn't be a level. Weight in a distant band can pull a mark far out, and the centre too.", "The U lowers the filled states of the shell that it acts on and raises the empty ones, so these figures depend on its size.", "The shares of the highest filled and the lowest empty state are means over any states that are degenerate with them. Those within 0.3 eV can differ, since a flatter band nearby can outweigh that state.", "The rest of the states lies in shells that aren't named, such as most elements' outer s, or in no orbital, as between the atoms. Most metals' empty p shells aren't projected on, so their neighbours' counts and shares take in part of that weight.", "The empty d shell of Ca is projected on for the shares, and not for the counts.", "The d shell of Ca is wide enough to take in part of the neighbours' states, so its weight in the filled states can be too high.", "The remaining notes are on the crystal's structure and ground state.", "The gap in r²SCAN+U may be too narrow, but a U on Mo or W can also open a gap in a crystal that is really a metal.", "r²SCAN+U can choose the wrong magnetic order, or give one to a crystal that really has none."], "caution": "The crystal's structure or ground state is in some doubt; see the notes after the results.", "structure": {"cell": {"a": 6.361, "c": 10.209}, "sites": [["Ca", "2b", "1/3", "2/3", 0], ["Ca", "2b", "1/3", "2/3", 0.3851], ["Mo", "6c", 0.1645, 0.8355, 0.6684], ["O", "2a", 0, 0, 0.0657], ["O", "2b", "1/3", "2/3", 0.7774], ["O", "6c", 0.1623, 0.8377, 0.2522], ["O", "6c", 0.4732, 0.5268, 0.5577]], "relaxed_in": "r²SCAN+U (U = 2.7 eV on Mo)", "starting_structure": "a calculated one from the Alexandria database"}, "values": {"filled_shells": {"Mo 4d": {"electrons_per_atom": 3.7, "centre_eV": -3.77, "lower_mark_eV": -6.2, "upper_mark_eV": -0.5}, "O 2p": {"electrons_per_atom": 5.0, "centre_eV": -3.76, "lower_mark_eV": -5.7, "upper_mark_eV": -1.9}}, "shares_within_0.3_eV_of_the_valence_band_top_percent": {"Mo 4d": 47, "O 2p": 46, "Ca 3d": 1, "the rest": 6}, "shares_within_0.3_eV_of_the_conduction_band_bottom_percent": {"Mo 4d": 74, "O 2p": 21, "Ca 3d": 2, "the rest": 3}, "shares_of_the_highest_filled_state_percent": {"Mo 4d": 47, "O 2p": 46, "Ca 3d": 1, "the rest": 7}, "shares_of_the_lowest_empty_state_percent": {"Mo 4d": 75, "O 2p": 21, "Ca 3d": 2, "the rest": 2}}, "ground_state": {"method": "r²SCAN+U", "program": "our DFT code", "energy_above_hull_meV_per_atom": 84, "magnetic_order": "antiferromagnetic"}, "notes_on_the_results": {"notes": ["The remaining notes are on the crystal's structure and ground state.", "Another structure of this formula, one from the Materials Project in space group P-1, lies 36 meV per atom below the crystal.", "In its magnetic order, a distortion strains the crystal by up to 0.5% and shifts atoms by up to 0.03 Å, which is averaged out in the structure that is given.", "The electrons with a U may settle in several states, and this is the lowest that a search found in this cell.", "A U works against bonds between atoms of Mo or W, and favours moments in their place: in our tests with r²SCAN, it removed the pairs of MoO₂'s measured structure, and took the real La₂Mo₂O₇ from 9 to 67 meV per atom above the hull. Here such atoms have moments and lie near enough to bond, so those moments, the structure and any gap may be false, and the crystal may seem more stable than it is."]}, "run_times": {"this_property": ["Our DFT code, r²SCAN+U single point with density of states, 2 runs (52 atoms, 36 k-points, 270-point k-mesh for the density of states, spin-polarised): 8.8 to 16 min each on 16 vCPUs (AMD EPYC).", "Of these, the runs added for the analysis of the shells (methods run: r²SCAN+U) used 4.3 vCPU-hours.", "Of these, the runs added for the analysis of the band edges (methods run: r²SCAN+U) used 2.4 vCPU-hours.", "A calculation may also rest on runs that weren't added for it."]}}